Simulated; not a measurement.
{"formula": "TlMnNpCl6", "space_group": "P-31c", "property": "electric field gradients and quadrupole couplings", "method": {"name": "r²SCAN+U (U = 1.7 eV on Mn and 1 eV on Np)", "program": "dft", "known_error": "In our tests on 74 crystals, none a known magnet or with a U, 83 quadrupole couplings lay typically 10% from the measured ones, but small ones can be far off, and in four salts with nearly degenerate d orbitals Fe's Mössbauer splittings were mostly 1.6 to 3 times too large."}, "notes": ["The gradients are for atoms at rest. Vzz is the tensor's principal value of largest size. A coupling is the size of eQVzz/h, for the isotope's tabulated quadrupole moment Q (Stone, IAEA, INDC(NDS)-0833, 2021).", "Spin–orbit coupling is left out, which can move the gradients at and beside Tl and Np. In our tests it moved some heavy elements' by next to nothing, and Bi's in Bi₂Se₃ by over half.", "We haven't compared a gradient at Tl with measurement, so the known error doesn't cover it.", "The gradients are those of the magnetic state, whose order, uneven filling of the orbitals or slight distortion can give a site a gradient or an asymmetry that the structure's symmetry forbids. Where it makes a site's atoms differ, the largest is given. An NQR line leaves out the hyperfine field of that order, which would split it.", "The remaining notes are on the crystal's structure and ground state.", "The ground state's moments on neptunium are the spins alone, without the orbital moments that spin–orbit coupling brings. The real moments on neptunium, and their order, may be quite different, or they may vanish.", "In our tests on five chlorides and bromides, the gap in r²SCAN with a U was up to 1.5 eV too narrow.", "With spin–orbit coupling a gap in r²SCAN+U is usually too narrow, so it needn't be nearer the real one than the gap without.", "r²SCAN+U can choose the wrong magnetic order, or give one to a crystal that really has none."], "caution": "The crystal's structure or ground state is in some doubt; see the notes after the results.", "structure": {"cell": {"a": 6.977, "c": 13.556}, "sites": [["Tl", "2b", 0, 0, 0], ["Mn", "2c", "1/3", "2/3", 0.25], ["Np", "2d", "2/3", "1/3", 0.25], ["Cl", "12i", 0.0225, 0.3809, 0.141]], "relaxed_in": "r²SCAN+U (U = 1.7 eV on Mn and 1 eV on Np)", "starting_structure": "a calculated one from the Alexandria database"}, "values": {"sites": {"Tl": {"Vzz_1e21_V_per_m2": -1.71, "asymmetry": 0.0}, "Mn": {"Vzz_1e21_V_per_m2": -0.096, "asymmetry": 0.0, "isotope": "55Mn", "quadrupole_coupling_size_MHz": 0.766, "highest_NQR_line_MHz": 0.23}, "Np": {"Vzz_1e21_V_per_m2": null}, "Cl": {"Vzz_1e21_V_per_m2": -4.74, "asymmetry": 0.61, "Vzz_axis": "at 88° to its shortest bond (to Mn)", "isotope": "35Cl", "quadrupole_coupling_size_MHz": 9.37, "highest_NQR_line_MHz": 4.97}}}, "ground_state": {"method": "r²SCAN+U", "program": "dft", "energy_above_hull_meV_per_atom": 56, "magnetic_order": "antiferromagnetic", "kind_of_order_is_decided_in_this_method": false}, "notes_on_the_results": {"notes": ["In 10²¹ V/m², Vzz comes out as +15.4 (asymmetry 0.00) at Np. That isn't given as a value, since the f shell may be partly filled, and this calculation can't be relied on for which of its orbitals are filled.", "By Löwdin's projections, Cl's p orbital along the axis of Vzz holds 1.89 electrons, and the two across it 1.81 each on average. These counts move charge from anions to cations, so they compare only between sites with like neighbours, and to about 0.03 electron. In our tests an imbalance of under 0.2 electron followed the gradient poorly.", "The remaining notes are on the crystal's structure and ground state.", "The magnetic order is undecided, since the lowest states are too close to rank with confidence.", "The electrons with a U may settle in several states, and this is the lowest that a search found in this cell."]}, "run_times": {"this_property": ["r²SCAN+U single point with electric field gradients (18 atoms, 75 k-points, spin-polarised): 50 s on 16 vCPUs (Intel Xeon).", "r²SCAN+U single point (18 atoms, 75 k-points, spin-polarised): 66 s on 16 vCPUs (Intel Xeon).", "Together these used 31 vCPU-minutes."]}}